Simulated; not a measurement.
{"formula": "Sc4NiZn2Ga", "space_group": "R-3m", "property": "relaxed structure and formation energy", "method": {"name": "r²SCAN", "program": "dft", "known_error": "On alloys and other crystals with few anions or none in our tests, it missed measured formation enthalpies by 0.05 eV per atom and volumes by 1.5% on average. Its competing phases and elements may have used any of our builds. Put on one zero, their energies agreed within 0.13 meV per atom in nine of ten, but about one magnetic run in fifty ended in another state."}, "notes": ["A learned potential took the relaxation's first steps, and DFT finished it. No distortion of lower symmetry was looked for, except any that an order of spins or orbitals brings, so the crystal may be unstable against one.", "The hull is built from a list of measured and predicted phases of these elements, in the same method. Most of those were relaxed by a learned potential and then loosely by DFT, which in a few left the potential's cell as it was.", "In our tests the cohesive energies of 22 transition metals missed by 0.4 eV per atom on average, and a compound carries its elements' errors in proportion.", "The states at the Fermi level are averaged over about 0.1 eV.", "A label such as Sc1 counts that element's sites, in the structure's order.", "Our list of phases has no other structure of this formula, so none was compared."], "structure": {"cell": {"a": 4.655, "c": 22.678}, "sites": [["Sc", "6c", 0, 0, 0.1206], ["Sc", "6c", 0, 0, 0.3715], ["Ni", "3a", 0, 0, 0], ["Zn", "6c", 0, 0, 0.2488], ["Ga", "3b", 0, 0, 0.5]], "relaxed_in": "r²SCAN", "before_relaxation": {"source": "a calculated one from the Alexandria database", "space_group": "R-3m", "cell": {"a": 4.681, "c": 22.875}, "sites": [["Sc", "6c", 0, 0, 0.1209], ["Sc", "6c", 0, 0, 0.3717], ["Ni", "3a", 0, 0, 0], ["Zn", "6c", 0, 0, 0.2488], ["Ga", "3b", 0, 0, 0.5]]}}, "values": {"formation_energy_eV_per_atom": -0.488, "energy_above_hull_meV_per_atom": 20, "cohesive_energy_eV_per_atom": 3.81, "band_gap_eV": 0.0, "states_at_fermi_level_per_eV_per_atom": 0.58, "unenhanced_sommerfeld_coefficient_mJ_per_K2_per_mol_of_atoms": 1.37, "density_g_per_cm3": 5.14, "volume_Å3_per_atom": 17.74, "magnetic_order": "none", "dimensions_of_bonding": 3, "is_polar": false, "nearest_neighbours_Å": {"Sc–Ni": 2.73, "Sc–Zn": 2.78, "Sc–Ga": 2.88}, "neighbours": {"Sc1": "1 Ni at 2.73 Å, 4 Zn (3 at 2.81 and 1 at 2.91 Å), 3 Ga at 2.88 Å and 6 Sc (3 at 3.27 and 3 at 3.40 Å)", "Sc2": "4 Zn (1 at 2.78 and 3 at 2.89 Å), 3 Ni at 2.82 Å, 1 Ga at 2.91 Å and 6 Sc (3 at 3.20 and 3 at 3.27 Å)", "Ni": "8 Sc (2 at 2.73 and 6 at 2.82 Å) and 6 Zn at 3.30 Å", "Zn": "8 Sc at 2.78 to 2.91 Å, 3 Ga at 3.27 Å and 3 Ni at 3.30 Å", "Ga": "8 Sc (6 at 2.88 and 2 at 2.91 Å) and 6 Zn at 3.27 Å"}, "lowest_mixture_of_other_formulas": [{"formula": "ScZn", "space_group": "Pm-3m", "share_of_atoms": 0.375, "formation_energy_eV_per_atom": -0.407, "structure_is_from": "the Materials Project"}, {"formula": "Sc3Ga2", "space_group": "I4/mcm", "share_of_atoms": 0.312, "formation_energy_eV_per_atom": -0.643, "structure_is_from": "the Materials Project"}, {"formula": "Sc2Ni2Zn", "space_group": "Immm", "share_of_atoms": 0.312, "formation_energy_eV_per_atom": -0.493, "structure_is_from": "OQMD"}], "energy_above_that_mixture_meV_per_atom": 20}, "notes_on_the_results": {"notes": ["The formation energy is relative to hcp Sc (ferromagnetic in r²SCAN, unlike the real metal; the moments lower that metal by about 40 meV per Sc atom), ferromagnetic fcc Ni, hcp Zn and α-Ga.", "No lower state came from starting with parallel or opposed spins."]}, "run_times": {"relaxation_and_ground_state": ["The learned potential PET-OMat, first guess at the structure, which DFT may not use (8 atoms): 9 s on 4 vCPUs (Intel Xeon).", "r²SCAN single point, 7 runs: from 8 s (8 atoms, 256 k-points, light settings) to 28 s (16 atoms, 128 k-points, spin-polarised, light settings) on 4 vCPUs (AMD EPYC), summing to 1.8 min.", "r²SCAN single point, 2 runs (16 atoms, 128 k-points, spin-polarised, light settings): 16 to 26 s each on 16 vCPUs (AMD EPYC).", "r²SCAN relaxation (8 atoms, 256 k-points, 5 steps): 19 s on 4 vCPUs (AMD EPYC).", "r²SCAN single point with band energies (8 atoms, 338 k-points, bands at 154 k-points): 20 s on 4 vCPUs (AMD EPYC).", "Together these used 22 vCPU-minutes."]}}